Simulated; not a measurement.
{"formula": "LiAgBa2Br6", "space_group": "P2_1/c", "property": "band gap", "method": {"name": "HSE06, without phonons or spin–orbit coupling, but for the values that name the coupling", "program": "dft"}, "structure": {"cell": {"a": 6.992, "b": 8.223, "c": 12.356, "beta": 123.69}, "sites": [["Li", "2a", 0, 0, 0], ["Ag", "2d", 0.5, 0, 0.5], ["Ba", "4e", 0.2953, 0.1091, 0.7491], ["Br", "4e", 0.1375, 0.0201, 0.244], ["Br", "4e", 0.214, 0.6884, 0.0527], ["Br", "4e", 0.3767, 0.1747, 0.0503]], "relaxed_in": "r²SCAN+rVV10", "starting_structure": "a calculated one from the Alexandria database"}, "values": {"band_gap_eV": 4.47, "gap_type": "direct", "valence_top_at": "Γ", "conduction_bottom_at": "Γ", "least_direct_gap_eV": 4.47, "band_gap_with_spin_orbit_eV": 4.45}, "ground_state": {"method": "r²SCAN+rVV10", "program": "dft", "energy_above_hull_meV_per_atom": 11, "band_gap_eV": 3.72, "magnetic_order": "none"}, "notes_on_the_results": {"notes": ["The gap with spin–orbit coupling is HSE06's, less the 0.02 eV that the coupling takes from the gap in r²SCAN on this structure."], "on_the_method": {"known_error": "In our tests on ten ionic halides to which it gave 4 to 6 eV, HSE06 was 1.1 to 2.6 eV narrower than the measured band gap."}}, "run_times": {"this_property": ["HSE06 single point with band energies (20 atoms, 12 k-points, bands at 7 k-points): 90 s on 16 vCPUs (Intel Xeon).", "r²SCAN single point (20 atoms, 24 k-points): 15 s on 4 vCPUs (Intel Xeon).", "r²SCAN single point (20 atoms, 72 k-points): 16 s on 16 vCPUs (Intel Xeon).", "r²SCAN single point with band energies, 2 runs (20 atoms, 24 k-points): 11 s (bands at 20 k-points) and 21 s (bands at 53 k-points) on 16 vCPUs (Intel Xeon).", "r²SCAN+SOC single point with band energies (20 atoms, 24 k-points, with a search for the band edges over many further k-points): 1.9 min on 16 vCPUs (Intel Xeon).", "Together these used 68 vCPU-minutes.", "Of these, the runs added for a study of the band edges with spin–orbit coupling (methods run: r²SCAN, r²SCAN+SOC) used 44 vCPU-minutes.", "A calculation may also rest on runs that weren't added for it."]}}